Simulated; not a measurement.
{"formula": "Sc3NiB7", "space_group": "Cmcm", "property": "Bader charges", "method": {"name": "r²SCAN, with Bader's analysis of the density", "program": "our DFT code", "known_error": "In our tests on over 100 crystals, our DFT code's and VASP's mean charges of an element differed by 0.01 e in the median, and by about 0.3 e at most, in perchlorates, where our DFT code's match a calculation with all the electrons."}, "notes": ["Sites are numbered by element in the order of the structure's list, and are given only where an element's atoms differ by 0.05 e or more.", "A Bader charge is not an oxidation state: in a salt it's usually smaller, and in an alloy it also counts how the atoms share the space.", "Our own script averages the atoms' charges, and gives any maximum of the density on a bond between two like atoms of a non-metal or metalloid to those atoms.", "Electrons between the atoms, as in an electride, count as an atom's unless the density has a maximum there."], "structure": {"cell": {"a": 3.226, "b": 14.851, "c": 8.986}, "sites": [["Sc", "4c", 0, 0.2473, 0.25], ["Sc", "8f", 0, 0.1065, 0.557], ["Ni", "4c", 0, 0.0531, 0.25], ["B", "4c", 0, 0.4475, 0.25], ["B", "8f", 0, 0.2721, 0.5327], ["B", "8f", 0, 0.3682, 0.651], ["B", "8f", 0, 0.4827, 0.5937]], "relaxed_in": "r²SCAN", "starting_structure": "a calculated one from the Alexandria database"}, "values": {"mean_charges_e": {"Sc": 1.57, "Ni": 0.17, "B": -0.7}, "charges_of_unlike_sites_e": {"B1": -1.02, "B2": -0.83, "B3": -0.56, "B4": -0.54}, "mean_basin_volumes_Å3": {"Sc": 9.7, "Ni": 9.8, "B": 9.8}}, "ground_state": {"method": "r²SCAN", "program": "our DFT code", "energy_above_hull_meV_per_atom": 62, "magnetic_order": "none"}, "run_times": {"this_property": ["Our DFT code, r²SCAN single point with Bader charges (22 atoms, 450 k-points): 16 s on 16 vCPUs (AMD EPYC)."]}}